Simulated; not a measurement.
{"formula": "BaGa2Ge2O8", "space_group": "P2_1/c", "property": "point defect", "of": {"defect": "interstitial H"}, "method": {"name": "r²SCAN supercell at one k-point, searched from several starting structures in PBEsol, corrected for its size, and set against HSE06's band edges", "program": "VASP 6.6.1, with our DFT code for the band edges and the permittivity, and pydefect 0.10.1 for the correction", "known_error": "This sort of defect wasn't checked systematically, but donors' levels deeper than 0.1 eV were 0.4 eV from measured ones on average, and anion vacancies' 0.6 eV; formation energies were 0.5 eV off for Schottky and Frenkel pairs, nearly all in halides, and a like calculation of neutral oxygen vacancies was 0.8 eV off."}, "notes": ["Charges from +1 to −1 were calculated, in a supercell of 104 atoms whose images lie 12.8 Å apart. There, at one mean-value k-point, away from Γ, VASP relaxed eleven defect structures with PBEsol, and then, with r²SCAN, the best at each charge that the defect held. A relaxation stops, often at its first step in the second functional, once it is predicted to gain under 4 meV more in the first or 8 meV in the second, and that gain is counted. One that runs out of steps may have up to 50 meV left. The size correction (after Kumagai and Oba) uses a static permittivity of 7.1 to 7.3 by axis.", "Only its likeliest places were calculated, so a lower one may have been missed. Only the nearest neighbours are listed, so longer bonds may be left out. HSE06 often makes so wide a gap too narrow, by a few tenths of an eV or, in the widest, by over 2 eV, so levels may lie further from one edge or both than is given, and one just inside the true gap may be missed. The edges' error also passes into the formation energies of charged states, and of those with a shallow or localised carrier.", "The remaining notes are on the crystal's structure and ground state.", "The gap in r²SCAN is typically 20 to 30% too narrow, by our tests."], "caution": "Some of these results are doubtful; see the notes after them.", "structure": {"cell": {"a": 8.794, "b": 9.954, "c": 9.372, "beta": 90.32}, "sites": [["Ba", "4e", 0.2499, 0.0879, 0.1087], ["Ga", "4e", 0.0712, 0.6919, 0.0615], ["Ga", "4e", 0.4328, 0.0798, 0.7288], ["Ge", "4e", 0.0628, 0.0835, 0.7355], ["Ge", "4e", 0.4386, 0.6961, 0.065], ["O", "4e", 0.006, 0.0771, 0.3027], ["O", "4e", 0.0587, 0.6336, 0.6257], ["O", "4e", 0.0629, 0.1916, 0.5898], ["O", "4e", 0.2447, 0.0879, 0.8137], ["O", "4e", 0.2609, 0.6433, 0.0065], ["O", "4e", 0.4297, 0.1906, 0.5746], ["O", "4e", 0.4411, 0.6363, 0.624], ["O", "4e", 0.4928, 0.0896, 0.2992]], "relaxed_in": "r²SCAN", "starting_structure": "a measured one from the Crystallography Open Database"}, "values": {"host_band_gap_eV": 5.32, "stable_charges": null, "transition_levels": [{"charges": "+1/0", "above_valence_band_eV": null, "below_conduction_band_eV": null}, {"charges": "0/-1", "above_valence_band_eV": null, "below_conduction_band_eV": null}], "formation_energy_with_fermi_level_at_valence_band_top_eV": {"+1": -2.42, "0": null, "-1": 6.14}, "formation_energy_with_fermi_level_in_mid_gap_eV": 0.24, "growth_for_these_energies": {"favours_the_defect": "most", "chemical_potentials_from_elements_at_0_K_eV": {"H": -0.71}, "in_equilibrium_with": ["H₂ gas at 1000 K and 1 bar"]}, "unpaired_electrons": {"+1": 0, "0": 1, "-1": 0}}, "ground_state": {"method": "r²SCAN", "program": "our DFT code", "energy_above_hull_meV_per_atom": 0, "magnetic_order": "none"}, "notes_on_the_results": {"notes": ["Aligned by the mean electrostatic potential, HSE06's valence-band top lies 0.83 eV below r²SCAN's, and its conduction-band bottom 0.38 eV above r²SCAN's, whose gap is 4.11 eV with the supercell's settings. Unless it is said below, a deep level stays put while those edges move, so its depth changes by that edge's shift.", "At a charge of +1, it has 1 O at 0.98 Å. At a charge of −1, it has 1 Ge at 1.61 Å, and one O atom has moved 0.9 Å away from it. At a charge of 0 the defect has the localised electron. 36% of its orbital is on one Ge, with 56% in all on three O nearby. The Ge's 4 bonds to O, of 1.73 to 1.89 Å, lengthen by between 0.08 and 0.21 Å. At one O, the angle between its two bonds closes from 126° to 106°.", "The following capture's numbers are only for information, and aren't settled, since the energy of one of its two charges isn't. At a charge of 0 the defect can capture a hole from the valence-band top, which frees 4.24 eV. The atoms then move, by 5.3 amu^½ Å in mass-weighted distance, and give 2.14 eV to phonons, so the emission peaks at 2.10 eV. Of that relaxation, 0.31 eV is the correction for the cell's size, mostly for the ions' polarisation beyond it. The motion and its forces are only those within the cell. By the forces that set off that motion, the phonons' mean energy is 52 meV, and so the Huang–Rhys factor is 41. That makes the band 0.78 eV wide at half its height in the cold, and 0.90 eV at 300 K. The two states' parabolas cross 0.52 eV up, which is the classical barrier to capture without light. Any error in HSE06's gap passes into these energies.", "At a charge of 0 the electron is loosely trapped. In our tests such ones came out up to 1.1 eV deeper than in HSE06, so that charge's energy and levels aren't settled.", "These numbers aren't settled, and are only for information. The charges that came out stable are +1, 0 and −1. With the Fermi level at the valence-band top, the formation energy came out at 1.82 eV at a charge of 0. A localised carrier's energy is from an orbital of the distorted cell without it, and moves with its band edge from r²SCAN to HSE06. Counted from the valence-band top, the runs put the level (+1/0) at 4.24 eV and the level (0/−1) at 4.32 eV.", "H₂ is taken as no richer than at 1000 K and 1 bar, and all else is at 0 K. Steam and hydrogen's other gaseous compounds are counted only as solids at 0 K, so in a crystal that hydrogen reduces easily the true formation energy is higher. With the Fermi level less than 2.42 eV above the valence-band top its energy is below zero, so it would form until it had pushed the Fermi level back.", "The remaining notes are on the crystal's structure and ground state.", "An estimate puts this formula's other structure higher. It rests on a stored DFT result in our DFT code's r²SCAN+rVV10, shifted by a fit to the scale of our DFT code's r²SCAN. Only the shift depends on a structure that a learned potential relaxed."]}, "run_times": {"this_property": ["Our DFT code, r²SCAN single point (52 atoms, 16 k-points): 18 s on 16 vCPUs (AMD EPYC).", "Our DFT code, HSE06 single point with band energies (52 atoms, 8 k-points, bands at 1 k-point): 3.6 min on 32 vCPUs (AMD EPYC).", "Our DFT code, r²SCAN single point with band energies (52 atoms, 24 k-points, bands at 4 k-points): 23 s on 16 vCPUs (AMD EPYC).", "Our DFT code, r²SCAN DFPT Γ-point phonons, permittivity and Born charges with their ground state (52 atoms, 16 k-points, further k-points of its own for the field's response): 4.8 min on 16 vCPUs (AMD EPYC).", "pydefect, finite-size charge corrections, 15 runs: 2 to 4 s each on 4 vCPUs (AMD EPYC), summing to 40 s.", "Its runs, timed or not, include those on the perfect crystal, and any on an element, but not those behind its hull of competing phases."]}}